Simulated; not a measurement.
{"formula": "La2RhSn2", "space_group": "C2/m", "property": "optical response and colour of a metal", "method": {"name": "r²SCAN", "program": "dft", "known_error": "In our tests on 21 metals, its reflectance near 633 nm missed the measured one by 4 percentage points in the median, but by 19 to 28 in copper, TiN and AuAl₂, and in an earlier test by 38 in VN."}, "notes": ["The spectrum is that of independent particles, without local fields or spin–orbit coupling. The free electrons' damping isn't calculated, but taken as 0.1 eV. The transitions between bands are smeared by 0.1 eV, and their lifetimes, which would smooth peaks and dips, are left out.", "A reflectance is a flat surface's at normal incidence, and the colour is that of its mirror reflection in daylight. They and ε are means over polarisations. The film is free-standing and has that mean ε, and the sunlight is AM1.5G. The sphere is far smaller than the wavelength, and a value for a range is a mean over photon energy.", "r²SCAN misplaces the f levels of La, so the transitions from or to them are unreliable.", "The lowest plasmon is taken as the first energy at which ε₁ rises through zero with an ε₂ under 2, or under 5 if that zero is sharp. The strongest peak of energy loss can lie far higher. Over 8 eV ε₁ often grazes zero, so the plasmon can be many eV wide, and another zero could have counted. Its energy hasn't been tested against measurement."], "structure": {"cell": {"a": 12.022, "b": 4.274, "c": 12.526, "beta": 118.37}, "sites": [["La", "4i", 0.0727, 0, 0.3556], ["La", "4i", 0.2029, 0, 0.1174], ["Rh", "4i", 0.2764, 0, 0.7065], ["Sn", "4i", 0.3723, 0, 0.4084], ["Sn", "4i", 0.4825, 0, 0.1116]], "relaxed_in": "r²SCAN", "starting_structure": "a calculated one from the Alexandria database"}, "values": {"unscreened_plasma_energy_of_free_electrons_eV": 2.38, "least_unscreened_plasma_energy_over_polarisations_eV": 1.54, "polarisation_of_plasmon_and_onset": "in the direction in which the crystal conducts best", "lowest_plasmon_eV": 12.88, "interband_onset_eV": null, "reflectance_percent": {"450 nm": 46, "550 nm": 48, "633 nm": 45, "650 nm": 45}, "permittivity_at_633_nm": {"ε1": 5.6, "ε2": 16}, "interband_ε2": {"0.5 eV": 42, "0.75 eV": 34, "1 eV": 26, "1.25 eV": 22, "1.5 eV": 19, "2 eV": 16, "3 eV": 12, "5 eV": 8.2}, "colour_CIELAB": {"L*": 74, "a*": -2, "b*": 2, "C*": 3}, "sunlight_absorbed_by_an_opaque_piece_percent": 50, "daylight_through_a_10_nm_film_percent": 28, "width_of_hyperbolic_range_eV": 0.0, "absorption_of_a_small_sphere_in_water_um2_per_um3": {"400 to 700 nm": 16, "700 to 1350 nm": 6.4}, "mean_interband_ε2_from_800_to_2500_nm": 28}, "ground_state": {"method": "r²SCAN", "program": "dft", "energy_above_hull_meV_per_atom": 46, "magnetic_order": "none"}, "notes_on_the_results": {"notes": ["The free electrons' plasma energy is 2.38 eV (3.3 along b, 1.9 at 51° from c and 1.5 at 23° from a). The plasmon is given for light polarised in the direction in which the crystal conducts best. That polarisation's ε₁ first rises through zero at 1.29 eV, but with an ε₂ of 20 that is too damped to count as a plasmon. The lowest zero that is sharp, or has little loss, is the plasmon at 12.88 eV.", "For light polarised in the direction in which the crystal conducts best, the ε₂ of the transitions between bands is already over 1 at 0.3 eV, the lowest energy that is looked at, so no onset is given. A clear window, in which it stays under 1 just above the plasmon, is looked for only where the plasmon lies under 5 eV.", "At 633 nm, depending on the polarisation, the reflectance runs from 40 to 48%, a contrast of 8 points.", "The absorption of a small sphere of it in water has no strong, clear peak between 0.5 and 5 eV, but rises to 61 μm² per μm³ by 5 eV. The sphere's plasmon needs ε₁ near −3.5 and a small ε₂.", "From 2.22 eV to 3.37 eV, ε₁ is negative for one polarisation and positive for another, and that is the widest of several such stretches. But to count as hyperbolic it has to be larger in size than ε₂ in both, and no such range is 0.05 eV wide. Within that stretch it comes nearest at 2.80 eV, where ε is −2.4 + 11i along b and 3.5 + 13i perpendicular to the bc plane."]}, "run_times": {"this_property": ["r²SCAN single point with independent-particle optics (10 atoms, 240 k-points, 204 bands, k·p interpolation between the k-points): 78 s on 16 vCPUs (AMD EPYC)."]}}